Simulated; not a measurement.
{"formula": "BaSm2CuO5", "space_group": "Pnma", "property": "relaxed structure and ground state", "method": {"name": "PBE", "program": "our DFT code", "in_general": "The crystal is relaxed with density functional theory in our DFT code, a plane-wave PAW code, using PBE, a GGA functional, with spin. DFT starts from a learned potential's guess (PET-MAD or PET-OMat) where that lies near the starting structure, and from the starting structure too where the guess goes far. A few collinear magnetic orders are tried wherever a moment survives, and the relaxation keeps the starting symmetry unless such an order lowers it. All this is at 0 K, for perfectly ordered crystals, without zero-point energy, spin–orbit coupling, a Hubbard U or long-range dispersion forces.", "caveats": ["Sm's empty 4f level may really lie below the conduction band, and narrow the gap.", "Holding 4f in the core can leave false steps in formation energy against La and Lu, which keep it in the valence. We haven't measured them in PBE. A frozen 4f shell overstates the lanthanides' contraction. In our r²SCAN tests against measured cells, insulators' volumes were typically 2% too large with Pr or Nd and 1 to 2% too small with Dy to Tm, against 0.5% too large with Y, La or Lu.", "Our PAW files hold the 4f electrons of Sm in the core, as those of a trivalent ion, so its 4f moments and levels are left out unless a method treats that shell by name."]}, "notes": ["Sm is calculated as trivalent, with its 4f electrons held in the core, so their moment and levels are left out. Its PAW file is pslibrary's, regenerated by Quantum ESPRESSO 7.5's atomic code with an added f projector that was set by agreement with VASP.", "Holding 4f in the core can leave false steps in formation energy against La and Lu, which keep it in the valence. We haven't measured them in PBE. A frozen 4f shell overstates the lanthanides' contraction. In our r²SCAN tests against measured cells, insulators' volumes were typically 2% too large with Pr or Nd and 1 to 2% too small with Dy to Tm, against 0.5% too large with Y, La or Lu. Sm's empty 4f level may really lie below the conduction band, and narrow the gap."], "structure": {"cell": {"a": 12.444, "b": 5.793, "c": 7.396}, "sites": [["Ba", "4c", 0.093, 0.25, 0.067], ["Sm", "4c", 0.2131, 0.25, 0.6099], ["Sm", "4c", 0.426, 0.25, 0.8944], ["Cu", "4c", 0.3383, 0.25, 0.2786], ["O", "4c", 0.4037, 0.25, 0.577], ["O", "8d", 0.0684, 0.5099, 0.6639], ["O", "8d", 0.2275, 0.0073, 0.3481]], "relaxed_in": "PBE", "starting_structure": "a measured one from the Crystallography Open Database", "before_relaxation": {"space_group": "Pnma", "cell": {"a": 12.405, "b": 5.744, "c": 7.283}, "sites": [["Ba", "4c", 0.0942, 0.25, 0.0679], ["Sm", "4c", 0.211, 0.25, 0.6146], ["Sm", "4c", 0.4261, 0.25, 0.8946], ["Cu", "4c", 0.3408, 0.25, 0.2868], ["O", "4c", 0.405, 0.25, 0.576], ["O", "8d", 0.063, 0.511, 0.668], ["O", "8d", 0.226, 0.006, 0.351]]}}, "values": {"volume_Å3_per_atom": 14.81, "density_g_per_cm3": 7.25, "formation_energy_eV_per_atom": -2.605, "band_gap_eV": 0.85, "least_direct_gap_eV": 0.87, "magnetic_order_without_4f_moments": "antiferromagnetic", "net_spin_moment_without_4f_moments_μB_per_formula_unit": 0.0, "largest_atomic_spin_moment_without_4f_moments_μB": 0.54}, "measured": ["Measured at an unlisted temperature: a = 12.405 Å, b = 5.744 Å and c = 7.283 Å (Schiffler and Müller-Buschbaum, Zeitschrift für anorganische und allgemeine Chemie, 1986; COD 2002374). The relaxed volume is 2.7% larger. In the measured cell, the relaxed fractional coordinates put every atom within 0.08 Å of its measured place."], "notes_on_the_results": {"notes": ["Relaxed BaSm₂CuO₅: space group Pnma, 36 atoms in the primitive cell, 14.81 Å³ per atom, 7.25 g/cm³", "Neighbours: Ba has 11 O (1 at 2.59 and 10 at 2.90 to 3.35 Å) and 2 Cu at 3.37 and 3.43 Å. Sm1 has 7 O (3 at 2.38, 2 at 2.40 and 2 at 2.42 Å). Sm2 has 7 O (3 at 2.36, 2 at 2.43 and 2 at 2.45 Å) and 1 Cu at 3.04 Å. Cu has 5 O (2 at 2.00, 2 at 2.04 and 1 at 2.35 Å) and 2 Sm at 2.90 and 3.04 Å [CuO₅ square pyramid]. O1 has 1 Cu at 2.35 Å, 2 Sm at 2.36 and 2.38 Å and 3 Ba (1 at 2.59 and 2 at 2.90 Å). O2 and O3 have 1 Cu at 2.00 to 2.04 Å, 3 Sm at 2.36 to 2.45 Å and 2 Ba at 3.02 to 3.35 Å. The shortest Sm–Sm distance is 3.38 Å, Ba–Sm 3.70 Å and Ba–Ba 3.84 Å.", "Formation energy: −2.605 eV per atom, from bcc Ba (space group Im-3m), rhombohedral Sm (space group R-3m), fcc Cu (space group Fm-3m) and O₂ molecules.", "Magnetism: antiferromagnetic, with no net moment. Spins are opposed in half of the Cu–Cu pairs at 5.19 Å and in all at 5.79 Å. The spins form alternating (011) layers, 4.6 Å apart. The moments within atomic spheres, whose radii are about 0.4 of each atom's shortest bond and so grow with it, are Cu ±0.54, O2 ±0.09, O3 ±0.09 μB. Sm's 4f moment is left out, since its 4f electrons are held in the core.", "This is the lowest state found from 14 collinear starts. On the structure relaxed from parallel spins, rougher runs with fewer k-points give the states these energies in meV per Cu, by the share of Cu–Cu pairs that are opposed: this order (half at 5.19 Å, half at 5.94 Å, none at 6.24 Å and all at 7.40 Å), −18.1; half at 5.19 Å, half at 5.94 Å, none at 6.24 Å and none at 7.40 Å, −18.1; none at 5.19 Å, all at 5.94 Å, all at 6.24 Å and none at 7.40 Å, −17.2; all at 5.19 Å, none at 5.94 Å, all at 6.24 Å and none at 7.40 Å, −15.0; parallel, 0. With the full k-points, and relaxed only where that promised a gain, this state lies 18.8 meV per Cu below parallel spins. Relaxing this order promised next to no gain, so its structure is the one to which the parallel start relaxed. The list leaves out further states, from −11.2 up.", "Band gap (PBE): 0.85 eV, indirect. The least direct gap is 0.87 eV. That is in the zone of the magnetic cell, which is twice as large as the crystal's primitive cell and folds its bands."]}, "run_times": {"this_calculation": ["The learned potential PET-OMat, first guess at the structure, which DFT may not use (36 atoms): 9 s on 4 vCPUs (Intel Xeon).", "Our DFT code, PBE single point, 9 runs (36 atoms): from 18 s (24 k-points, light settings) to 77 s (24 k-points, spin-polarised, light settings) on 4 vCPUs (AMD EPYC), summing to 7.1 min.", "Our DFT code, PBE single point, 14 runs (spin-polarised): from 13 s (36 atoms, 24 k-points, light settings) to 81 s (36 atoms, 90 k-points) on 16 vCPUs, summing to 8.9 min.", "Our DFT code, PBE relaxation (36 atoms, 40 k-points, spin-polarised, 9 steps): 2.2 min on 16 vCPUs (AMD EPYC).", "Our DFT code, PBE single point with band energies, 3 runs (72 atoms, 45 k-points, spin-polarised): from 2.4 min (bands at 10 k-points) to 9.6 min (bands at 48 k-points) on 16 vCPUs (AMD EPYC), summing to 18 min.", "Together these used 8.4 vCPU-hours."]}}